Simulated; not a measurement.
{"formula": "K2CuBr3", "space_group": "Pnma", "property": "electronic permittivity and Born charges", "method": {"name": "HSE06 perturbation theory, with the ions held, on the structure from r²SCAN+rVV10", "program": "dft", "known_error": "In our tests of HSE06 on 19 crystals without moments, the electronic permittivity was typically 2% from the measured one, and at worst 35% too low."}, "notes": ["The indices and the reflectance, at normal incidence, hold well below the gap and above the vibrations, and the polarisability is by Clausius and Mossotti's relation. A single permittivity is a mean over directions, and the single index and the reflectance follow from the mean electronic permittivity. The principal indices are listed lowest first, and the birefringence is their spread.", "Tensors have x along a and y in the plane of a and b, and a Born tensor is that of the atom at its site's listed position, with a row for each direction of the field. An element's sites are numbered in the structure's order.", "The structure's stability wasn't tested in HSE06.", "The remaining notes are on the crystal's structure and ground state.", "r²SCAN binds monovalent Cu in halides too weakly against divalent Cu and the metal, by 0.3 to 0.5 eV for each Cu atom in our tests against measurement. So it makes the real CuCl, CuBr and CuI unstable, and halides with less Cu too stable.", "r²SCAN+rVV10 puts Cu's and Ag's filled d levels too high, so such a compound's gap is typically 1 to 2 eV too narrow, and can close."], "structure": {"cell": {"a": 12.457, "b": 4.255, "c": 13.088}, "sites": [["K", "4c", 0.0142, 0.25, 0.1773], ["K", "4c", 0.1772, 0.25, 0.5163], ["Cu", "4c", 0.2554, 0.25, 0.8036], ["Br", "4c", 0.131, 0.25, 0.948], ["Br", "4c", 0.2774, 0.25, 0.2093], ["Br", "4c", 0.4421, 0.25, 0.8624]], "relaxed_in": "r²SCAN+rVV10", "starting_structure": "a calculated one from the Materials Project"}, "values": {"electronic_permittivity": 2.99, "refractive_index": 1.73, "principal_refractive_indices": [1.707, 1.726, 1.752], "birefringence": 0.045, "reflectance_below_the_gap": 0.071, "electronic_polarisability_Å3_per_formula_unit": 16.5, "electronic_permittivity_tensor": [[2.98, 0, 0], [0, 3.07, 0], [0, 0, 2.92]], "born_charges_e": [{"site": "K1", "mean": 1.17, "tensor": [[1.31, 0, 0.11], [0, 1.04, 0], [0.12, 0, 1.17]]}, {"site": "K2", "mean": 1.22, "tensor": [[1.11, 0, -0.09], [0, 1.2, 0], [-0.04, 0, 1.34]]}, {"site": "Cu", "mean": 0.97, "tensor": [[0.96, 0, 0], [0, 1.18, 0], [-0.05, 0, 0.76]]}, {"site": "Br1", "mean": -1.11, "tensor": [[-1.16, 0, 0.14], [0, -0.94, 0], [0.14, 0, -1.22]]}, {"site": "Br2", "mean": -1.14, "tensor": [[-0.86, 0, 0.06], [0, -1.54, 0], [0.03, 0, -1.02]]}, {"site": "Br3", "mean": -1.1, "tensor": [[-1.34, 0, -0.11], [0, -0.94, 0], [-0.01, 0, -1.03]]}]}, "ground_state": {"method": "r²SCAN+rVV10", "program": "dft", "energy_above_hull_meV_per_atom": 3, "magnetic_order": "none"}, "run_times": {"this_property": ["HSE06 single point (24 atoms, 6 k-points): 48 s on 16 vCPUs (Intel Xeon).", "HSE06 DFPT permittivity and Born charges with their ground state (24 atoms, 6 k-points, further k-points of its own for the field's response): 4.0 min on 32 vCPUs (Intel Xeon).", "Together these used 2.3 vCPU-hours."]}}